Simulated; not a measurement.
{"formula": "Zr3Pd4Bi4", "space_group": "I-42m", "property": "quasiparticle band gap", "method": {"name": "G₀W₀ from r²SCAN with the DFT code's correction for the incomplete basis, without phonons or spin–orbit coupling, but for the values that name the coupling", "program": "The DFT code, with the basis correction from", "known_error": "In our tests on 13 compounds of Ru, Pd, Os, Ir or Pt, G₀W₀ from r²SCAN with the basis correction and the self-energy's diagonal alone missed 8 measured band gaps by 0.1 eV on average (by 13% in the median) and by 0.3 at worst, and was too wide in 5 and too narrow in 3. It lay from 0.12 eV below to 0.54 eV above the 5 measured optical gaps, which excitons can lower, and differed from them by 10% in the median. Spin–orbit coupling was included in those tests. In our tests on nine simple compounds of Tl, Pb or Bi, with an extrapolated basis, G₀W₀ from r²SCAN was 0.3 eV too wide on average with spin–orbit coupling."}, "notes": ["For the gap with spin–orbit coupling, each band edge is moved as the coupling moves it in r²SCAN.", "Coordinates of k are in the reciprocal axes of the conventional cell."], "values": {"band_gap_eV": 0.51, "gap_type": "indirect", "valence_top_at": "zone-boundary point k = (0.5, 0.5, 0)", "conduction_bottom_at": "zone-boundary point k = (0, 0, 1)", "least_direct_gap_eV": 1.1, "least_direct_gap_at": "near k = (0.14, 0.14, 0)", "numerical_error_eV": 0.25, "quasiparticle_weight_at_valence_top": 0.76, "quasiparticle_weight_at_conduction_bottom": 0.76, "gap_between_the_same_states_in_r²SCAN_eV": 0.46, "gap_between_the_same_states_with_bare_exchange_eV": 3.5, "band_gap_with_spin_orbit_eV": 0.49, "least_direct_gap_with_spin_orbit_eV": 0.99}, "structure": {"cell": {"a": 6.483, "c": 12.716}, "sites": [["Zr", "2a", 0, 0, 0], ["Zr", "4d", 0, 0.5, 0.25], ["Pd", "8i", 0.234, 0.234, 0.1298], ["Bi", "4c", 0, 0.5, 0], ["Bi", "4e", 0, 0, 0.2675]], "relaxed_in": "r²SCAN", "starting_structure": "a calculated one from the Open Quantum Materials Database"}, "ground_state": {"method": "r²SCAN", "program": "dft", "energy_above_hull_meV_per_atom": 0, "band_gap_eV": 0.46, "band_gap_with_spin_orbit_eV": 0.45, "magnetic_order": "none"}, "notes_on_the_results": {"notes": ["On 64 k-points, with the screening and the empty bands cut off at 100 eV, G₀W₀'s gap is an unconverged 0.63 eV between the final edge states. Extrapolating the mesh, from 32 and 64 points, changes that by 0.00 eV. The DFT code's own correction for the incomplete basis, taken from two further runs on that finer mesh, one without it and one with it and with the program's own choice of bands and screening cutoff, changes it by −0.12 eV. The numerical error is about ±0.25 eV, mostly from the basis. The basis's share of that error isn't measured for this crystal, but is taken as 40% of the correction, and at least 0.25 eV.", "The compact d levels of Pd converge very slowly with the basis in GW, so where they form a band edge, the gap rests on the DFT code's correction for that basis, and may be off by a few tenths of an eV. Its accuracy isn't established for Pd, where the error may be larger.", "As is usual, this G₀W₀ takes only the self-energy's diagonal, and linearises the quasiparticle equation. The weights Z are from the runs without the basis correction.", "The DFT code gives the quasiparticle levels and their correction for the basis, and our own scripts extrapolate them in k-points and interpolate them onto a denser mesh of k-points."]}, "run_times": {"this_property": ["G₀W₀@r²SCAN quasiparticle energies with their ground state, 2 runs (11 atoms, 691 bands, 100 eV screening cutoff): 22 s (32 k-points) and 35 s (4×4×4 k-mesh) on 16 vCPUs (AMD EPYC).", "r²SCAN single point with band energies, 2 runs (11 atoms, 5×5×5 k-mesh): 20 s (bands at 8 k-points) and 27 s (bands at 3 k-points) on 4 vCPUs (Intel Xeon).", "G₀W₀@r²SCAN quasiparticle energies without the basis correction, with their ground state (11 atoms, 4×4×4 k-mesh, 691 bands, 100 eV screening cutoff): 2.4 min on 4 vCPUs (Intel Xeon).", "G₀W₀@r²SCAN quasiparticle energies with the basis correction, with their ground state (11 atoms, 4×4×4 k-mesh, 445 bands, 100 eV screening cutoff): 2.9 min on 4 vCPUs (Intel Xeon).", "r²SCAN+SOC single point with band energies (11 atoms, 75 k-points, with a search for the band edges over many further k-points): 24 s on 16 vCPUs (AMD EPYC).", "Together these used 46 vCPU-minutes."]}}